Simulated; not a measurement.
{"formula": "SrAgSeBr", "space_group": "R-3m", "property": "band gap", "method": {"name": "HSE06, without phonons or spin–orbit coupling, but for the values that name the coupling", "program": "dft", "known_error": "In our tests on 80 compounds of Cu or Ag, HSE06 missed the measured gap by 0.35 eV on average, and was usually too narrow."}, "structure": {"cell": {"a": 4.451, "c": 40.036}, "sites": [["Ag", "6c", 0, 0, 0.1881], ["Sr", "6c", 0, 0, 0.4102], ["Se", "6c", 0, 0, 0.12], ["Br", "6c", 0, 0, 0.2965]], "relaxed_in": "r²SCAN+rVV10", "starting_structure": "a calculated one from the Alexandria database"}, "values": {"band_gap_eV": 2.49, "gap_type": "direct", "valence_top_at": "Γ", "conduction_bottom_at": "Γ", "least_direct_gap_eV": 2.49, "band_gap_with_spin_orbit_eV": 2.4}, "ground_state": {"method": "r²SCAN+rVV10", "program": "dft", "energy_above_hull_meV_per_atom": 36, "band_gap_eV": 1.91, "magnetic_order": "none"}, "notes_on_the_results": {"notes": ["The gap with spin–orbit coupling is HSE06's, less the 0.09 eV that the coupling takes from the gap in r²SCAN on this structure."]}, "run_times": {"this_property": ["HSE06 single point with band energies (8 atoms, 49 k-points, bands at 3 k-points): 29 s on 16 vCPUs (Intel Xeon).", "r²SCAN single point, 2 runs (8 atoms): 7 s (49 k-points) and 8 s (196 k-points) on 4 vCPUs (Intel Xeon).", "r²SCAN single point with band energies, 2 runs (8 atoms, 49 k-points): 6 s (bands at 7 k-points) and 10 s (bands at 41 k-points) on 4 vCPUs (Intel Xeon).", "r²SCAN+SOC single point with band energies (8 atoms, 49 k-points, with a search for the band edges over many further k-points): 15 s on 16 vCPUs (Intel Xeon).", "Together these used 14 vCPU-minutes.", "Of these, the runs added for a study of the band edges with spin–orbit coupling (methods run: r²SCAN, r²SCAN+SOC) used 6.1 vCPU-minutes.", "A calculation may also rest on runs that weren't added for it."]}}